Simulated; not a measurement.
{"formula": "Pr3OsI3", "space_group": "P2_1/m", "property": "band gap", "method": {"name": "HSE06, without phonons or spin–orbit coupling, but for the values that name the coupling", "program": "our DFT code", "known_error": "We have no test on a narrow gap among heavy atoms with 4f electrons in the core, and in our tests on 56 compounds of Tl, Pb or Bi, HSE06 without spin–orbit coupling missed the measured gap by 0.5 eV on average, and was usually too wide."}, "notes": ["In our tests on eight semiconductors of Ru or Ir, HSE06's gaps were 0.3 eV wider than measured on average, and r²SCAN's were the nearer in six.", "HSE06's band edges were sought on its k-mesh, at points where the ground state's bands lie at or near their edges, and where its own levels pointed to a narrower gap. So a place that symmetry doesn't fix is usually taken from those bands, and is only rough.", "Real 4f levels can lie within the gap, and absorb light below it.", "Coordinates of k are in the reciprocal axes of the conventional cell.", "The remaining notes are on the crystal's structure and ground state.", "Pr is calculated as trivalent, with its 4f electrons held in the core, so their moment and levels are left out. Its PAW file is pslibrary's, regenerated with an added f projector that was set by agreement with VASP.", "The ground state's values with spin–orbit coupling are our DFT code's without it, plus the changes that VASP finds in r²SCAN, since our DFT code can't add it with our PAW files that hold 4f electrons in the core."], "caution": "The crystal's structure or ground state is in some doubt; see the notes after the results.", "structure": {"cell": {"a": 9.177, "b": 4.334, "c": 12.517, "beta": 93.31}, "sites": [["Pr", "2e", 0.1012, 0.25, 0.3867], ["Pr", "2e", 0.1163, 0.25, 0.8343], ["Pr", "2e", 0.6913, 0.25, 0.3811], ["Os", "2e", 0.1066, 0.25, 0.6193], ["I", "2e", 0.1405, 0.25, 0.1161], ["I", "2e", 0.6023, 0.25, 0.6365], ["I", "2e", 0.6272, 0.25, 0.1211]], "relaxed_in": "r²SCAN+rVV10", "starting_structure": "a calculated one from the Materials Project"}, "values": {"band_gap_eV": 0.4, "gap_type": "indirect", "valence_top_at": "near k = (0.01, 0.22, 0)", "conduction_bottom_at": "near k = (0.1, 0, 0.23)", "least_direct_gap_eV": 0.45, "least_direct_gap_at": "near k = (0.33, 0.26, 0.09)", "band_gap_with_spin_orbit_eV": 0.4, "least_direct_gap_with_spin_orbit_eV": 0.4}, "ground_state": {"method": "r²SCAN+rVV10", "program": "our DFT code", "energy_above_hull_meV_per_atom": 0, "band_gap_eV": 0.2, "band_gap_with_spin_orbit_eV": 0.2, "magnetic_order_without_4f_moments": "none"}, "notes_on_the_results": {"notes": ["Spin–orbit coupling doesn't change the gap in VASP's r²SCAN on this structure, and so is taken not to change HSE06's. That is only an estimate, and may be too wide, since VASP's band edges weren't searched for. The least direct gap with it is estimated in the same way. The coupling can't be added in our DFT code, since our PAW files with 4f electrons in the core are only scalar-relativistic.", "The coupling changes the ground state's gap, and its direct gaps on average, by so little that the bands are taken not to be inverted by it.", "The remaining notes are on the crystal's structure and ground state.", "Learned potentials relaxed some other structures of this formula and put them higher, and DFT didn't calculate them, so one may still be lower.", "The ground state's band edges weren't searched for again with spin–orbit coupling, so its gap with that may be too wide."]}, "run_times": {"this_property": ["Our DFT code, HSE06 single point with band energies, 4 runs (14 atoms, 30 k-points): from 7.5 min (bands at 11 k-points) to 9.7 min (bands at 17 k-points) on 32 vCPUs (AMD EPYC), summing to 36 min.", "Our DFT code, HSE06 single point (14 atoms, 30 k-points): 2.1 min on 32 vCPUs (AMD EPYC).", "Together these used 20 vCPU-hours."]}}